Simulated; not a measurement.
{"formula": "Hf2ZrN4", "space_group": "Cmcm", "property": "effective masses", "method": {"name": "r²SCAN without spin–orbit coupling or phonons, as the bare bands' conductivity masses, averaged over each edge's carriers at 300 K", "program": "The DFT code and BoltzTraP2 26.3.1"}, "notes": ["A carrier's mass is the harmonic mean over directions.", "The distance to the next band is the least at one k-point, among the states within 0.1 eV of the edge.", "Coordinates of k are in the reciprocal axes of the conventional cell."], "caution": "Some of these results are doubtful; see the notes after them.", "values": {"electron_mass_mₑ": 0.42, "electron_masses_by_direction_mₑ": {"along a": 0.33, "along b": 0.46, "along c": 0.52}, "electron_density_of_states_mass_mₑ": 0.63, "effective_density_of_conduction_states_at_300_K_per_cm3": 1.2e+19, "conduction_bottom_at": "near k = (0, 0.67, 0)", "distance_to_the_next_conduction_band_eV": 0.71, "hole_mass_mₑ": 0.91, "hole_masses_by_direction_mₑ": {"along c": 0.39, "along b": 2.1, "along a": 3.9}, "hole_density_of_states_mass_mₑ": 1.3, "effective_density_of_valence_states_at_300_K_per_cm3": 3.9e+19, "valence_top_at": "Γ", "distance_to_the_next_valence_band_eV": 0.24}, "structure": {"cell": {"a": 3.105, "b": 10.361, "c": 10.426}, "sites": [["Hf", "8f", 0, 0.3684, 0.0727], ["Zr", "4c", 0, 0.1151, 0.25], ["N", "4a", 0, 0, 0], ["N", "4c", 0, 0.4726, 0.25], ["N", "8f", 0, 0.27, 0.6205]], "relaxed_in": "r²SCAN", "starting_structure": "a calculated one from the Open Quantum Materials Database"}, "ground_state": {"method": "r²SCAN", "program": "dft", "energy_above_hull_meV_per_atom": 0, "magnetic_order": "none"}, "notes_on_the_results": {"notes": ["The gap of these bands, 0.25 eV, is well under HSE06's with spin–orbit coupling, 0.74, so their edges may be other states than the real ones, or have other shapes.", "The remaining notes are on the crystal's structure and ground state.", "In r²SCAN, a gap as narrow as this crystal's is often half the real one, or less."], "on_the_method": {"known_error": "These bands' gap is far from HSE06's, which our tests don't cover, and a light band's mass can then be off by a factor of two or more."}}, "run_times": {"this_property": ["r²SCAN single point with band energies, 6 runs (14 atoms, 180 k-points): from 6 s (bands at 68 k-points) to 23 s (bands at 320 k-points) on 16 vCPUs, summing to 80 s.", "r²SCAN single point with band energies (14 atoms, 180 k-points, bands at 1 k-point): 10 s on 4 vCPUs (AMD EPYC).", "BoltzTraP2, band interpolation and Boltzmann transport (14 atoms, 5 bands, 730 irreducible k-points): 32 s on 4 vCPUs (AMD EPYC).", "Together these used 24 vCPU-minutes."]}}